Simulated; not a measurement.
{"formula": "ScMgCo", "space_group": "I4mm", "property": "orbital make-up of the electronic states", "method": {"name": "r²SCAN, with Löwdin's projections of the states", "program": "our DFT code", "known_error": "In our tests on 61 crystals, our DFT code and VASP agreed within 0.05 eV on a centre and 1 point on a share nine times in ten, but another choice of orbitals often changes a share by 10 to 60% of itself, and typically moves a centre by 0.1 eV, or by 0.3 for an early metal's d and 0.7 for a metal's p."}, "notes": ["Our DFT code projects the states on free atoms' orbitals, made orthogonal by Löwdin's method, and our own script averages over energy, so counts and shares are approximate.", "A shell's centre is the mean energy of the middle 80% of its filled states, over all its element's atoms, and its marks are the means around their 10% and 90% points. Its count includes its share of the bonds, so a formally empty shell has one too.", "Energies are from the Fermi level, and states are counted down to −12 eV, or −17 for Sc 3d. A shell may have gaps between its marks, so its centre is a mean and needn't be a level. Weight in a distant band can pull a mark far out, and the centre too.", "Densities of states are of both spins, and are converged to about 5%, except beside narrow peaks and in dips. Those at the Fermi level are averaged over about 0.1 eV, so beside a steep edge they take in its tail.", "The rest of the states lies in shells that aren't named, such as most elements' outer s, or in no orbital, as between the atoms. Most metals' empty p shells aren't projected on, so their neighbours' counts and shares take in part of that weight.", "The d shell of Sc is wide enough to take in part of the neighbours' states, so its weight in the filled states and at the Fermi level can be too high.", "The remaining notes are on the crystal's structure and ground state.", "r²SCAN puts the magnetic metals Cr, Fe and Co too low in energy beside many of their compounds, so one that has been made can seem unstable, most of all where that element is among its competing phases.", "r²SCAN can give a metal moments that are too large, or that the real one lacks, and can choose the wrong order."], "structure": {"cell": {"a": 3.154, "c": 10.857}, "sites": [["Sc", "2a", 0, 0, 0], ["Mg", "2a", 0, 0, 0.2746], ["Co", "2a", 0, 0, 0.6301]], "relaxed_in": "r²SCAN", "starting_structure": "a calculated one from the Alexandria database"}, "values": {"filled_shells": {"Sc 3d": {"electrons_per_atom": 2.1, "centre_eV": -1.39, "lower_mark_eV": -3.0, "upper_mark_eV": -0.3}, "Co 3d": {"electrons_per_atom": 8.0, "centre_eV": -1.68, "lower_mark_eV": -2.8, "upper_mark_eV": -0.7}}, "states_at_the_fermi_level_per_eV_per_atom": 0.44, "mean_states_per_eV_per_atom_in_ranges_from_the_fermi_level": {"−1.5 to 0 eV": 1.24, "−0.3 to 0 eV": 0.61, "0 to 0.3 eV": 0.34, "0 to 1.5 eV": 0.54}, "shares_at_the_fermi_level_percent": {"Sc 3d": 40, "Co 3d": 22, "the rest": 38}, "states_at_the_fermi_level_per_eV_per_atom_of_its_element": {"Sc 3d": 0.52, "Co 3d": 0.29}}, "ground_state": {"method": "r²SCAN", "program": "our DFT code", "energy_above_hull_meV_per_atom": 115, "magnetic_order": "ferromagnetic"}, "notes_on_the_results": {"notes": ["Within 1.5 eV of the Fermi level the density of states, per eV and atom and averaged over about 0.1 eV, is highest (1.90) at −0.75 eV. It stays above half of that from −2.28 to −0.48 eV, which reaches beyond those 1.5 eV. Within 1.5 eV of the Fermi level it is lowest (0.29) at +0.40 eV."]}, "run_times": {"this_property": ["Our DFT code, r²SCAN single point with density of states (3 atoms, 12×12×12 k-mesh, 22×22×22 k-mesh for the density of states, spin-polarised): 36 s on 16 vCPUs (Intel Xeon)."]}}